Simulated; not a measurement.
{"formula": "C3H5N5", "space_group": "P2_1/c", "property": "orbital make-up of the electronic states", "method": {"name": "r²SCAN+rVV10, with Löwdin's projections of the states", "program": "our DFT code", "known_error": "In our tests on 61 crystals, our DFT code and VASP agreed within 0.05 eV on a centre and 1 point on a share nine times in ten, but another choice of orbitals often changes a share by 10 to 60% of itself, and typically moves a centre by 0.1 eV, or by 0.3 for an early metal's d and 0.7 for a metal's p."}, "notes": ["Our DFT code projects the states on free atoms' orbitals, made orthogonal by Löwdin's method, and our own script averages over energy, so counts and shares are approximate.", "A shell's centre is the mean energy of the middle 80% of its filled states, over all its element's atoms, and its marks are the means around their 10% and 90% points. Its count includes its share of the bonds, so a formally empty shell has one too.", "Energies are from the valence-band top, and states are counted down to −12 eV. A shell may have gaps between its marks, so its centre is a mean and needn't be a level. Weight in a distant band can pull a mark far out, and the centre too.", "The shares of the highest filled and the lowest empty state are means over any states that are degenerate with them. Those within 0.3 eV can differ, since a flatter band nearby can outweigh that state.", "The rest of the states lies in shells that aren't named, such as most elements' outer s, or in no orbital, as between the atoms.", "The remaining notes are on the crystal's structure and ground state.", "In a crystal of molecules, the gap in r²SCAN+rVV10 was typically 35 to 45% narrower than by G₀W₀ in our tests."], "caution": "Some of these results are doubtful; see the notes after them.", "values": {"filled_shells": {"C 2p": {"electrons_per_atom": 2.1, "centre_eV": -6.01, "lower_mark_eV": -10.2, "upper_mark_eV": -3.0}, "H 1s": {"electrons_per_atom": 0.6, "centre_eV": -7.17, "lower_mark_eV": -11.0, "upper_mark_eV": -4.2}, "N 2p": {"electrons_per_atom": 4.0, "centre_eV": -4.19, "lower_mark_eV": -10.0, "upper_mark_eV": -0.4}}, "shares_within_0.3_eV_of_the_valence_band_top_percent": {"N 2p": 97, "C 2p": 1, "the rest": 2}, "shares_within_0.3_eV_of_the_conduction_band_bottom_percent": {"C 2p": 55, "N 2p": 37, "H 1s": 1, "the rest": 7}, "shares_of_the_highest_filled_state_percent": {"N 2p": 98, "the rest": 1}, "shares_of_the_lowest_empty_state_percent": {"C 2p": 54, "N 2p": 37, "H 1s": 1, "the rest": 8}}, "structure": {"cell": {"a": 9.838, "b": 3.546, "c": 12.776, "beta": 100.03}, "sites": [["C", "4e", 0.1295, 0.209, 0.1299], ["C", "4e", 0.2969, 0.1748, 0.028], ["C", "4e", 0.3364, 0.547, 0.6958], ["H", "4e", 0.037, 0.7619, 0.7943], ["H", "4e", 0.0598, 0.5604, 0.9219], ["H", "4e", 0.2708, 0.171, 0.3724], ["H", "4e", 0.4055, 0.6772, 0.7619], ["H", "4e", 0.4344, 0.1448, 0.9244], ["N", "4e", 0.0027, 0.1867, 0.641], ["N", "4e", 0.1694, 0.2141, 0.5372], ["N", "4e", 0.2109, 0.0377, 0.2134], ["N", "4e", 0.3383, 0.2286, 0.9355], ["N", "4e", 0.3873, 0.0102, 0.1078]], "relaxed_in": "r²SCAN+rVV10", "starting_structure": "a measured one from the Crystallography Open Database"}, "ground_state": {"method": "r²SCAN+rVV10", "program": "our DFT code", "energy_above_hull_meV_per_atom": 47, "magnetic_order": "none"}, "notes_on_the_results": {"notes": ["What a shell has below the lowest energy that is counted, as in the 2s bands of N, O and F, is left out, so its count can be short. That limit may run through a band here, so the marks and centres of C 2p and H 1s may depend on it.", "The remaining notes are on the crystal's structure and ground state.", "Its volume ends 6% smaller than in the measured structure from which it began. The calculation leaves out thermal and zero-point expansion."]}, "run_times": {"this_property": ["Our DFT code, r²SCAN+rVV10 single point with density of states (52 atoms, 63 k-points, 480-point k-mesh for the density of states): 72 s on 16 vCPUs (Intel Xeon)."]}}